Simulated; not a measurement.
{"formula": "EuTiO3", "space_group": "Pm-3m", "property": "the elastic constants, and the bulk, shear and Young's moduli", "method": {"name": "small strains, starting from the crystal as relaxed in vdW-DF2", "program": "VASP 6.6.1", "run_in": "vdW-DF2", "as_run": ["VASP strained the relaxed crystal, in vdW-DF2."], "in_general": "The cell is strained slightly along each independent direction, its atoms are relaxed, and the elastic constants are read from the stresses, in the ground state's own method and magnetic order. The moduli are Hill's means for a dense polycrystal at 0 K. They say how a perfect crystal gives at first, and nothing of when it yields or breaks. Our DFT code, VASP or ABINIT gives the forces and stresses, and our own scripts fit the constants to them. Outside our DFT code they also relax the atoms, and they correct VASP's stress for its cutoff.", "caveats": ["The ground state's runs didn't search the filling of the open d or f shell, so a state of lower energy, perhaps with a gap, may have been missed."]}, "notes": ["VASP strained the relaxed crystal, in vdW-DF2."], "structure": {"cell": {"a": 3.988}, "sites": [["Eu", "1a", 0, 0, 0], ["Ti", "1b", 0.5, 0.5, 0.5], ["O", "3c", 0, 0.5, 0.5]], "relaxed_in": "vdW-DF2", "starting_structure": "a measured one from the Crystallography Open Database"}, "values": {"bulk_modulus_in_GPa": 165, "shear_modulus_in_GPa": 95, "Young's_modulus_in_GPa": 238}, "notes_on_the_results": {"notes": ["Elastic constants in GPa (atoms relaxed under strains of about 2%): C₁₁ = 297, C₁₂ = 99.8, C₄₄ = 92.2.", "A polycrystal, by Hill's mean: bulk modulus 165 GPa, shear modulus 94.7 GPa, Young's modulus 238 GPa, Poisson's ratio 0.26."]}, "run_times": {"this_calculation": ["The learned potential PET-OMat, finite-difference Hessian to precondition DFT's relaxation, 3 runs (10 atoms): 1 to 2 s each on 4 vCPUs (Intel Xeon), summing to 5 s.", "VASP, vdW-DF2 relaxation in a fixed cell for the elastic constants, 3 runs (10 atoms, 10×10×10 k-mesh, spin-polarised, 1 step): 6.0 to 12 min each on 16 vCPUs (AMD EPYC), summing to 30 min.", "Together these used 8.0 vCPU-hours."]}}